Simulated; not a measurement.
{"formula": "K3VO3S", "space_group": "P2_1/m", "property": "point defect", "of": {"defect": "interstitial S"}, "method": {"name": "HSE06 supercell at one k-point, with the atoms held where r²SCAN left them after a search in PBEsol, and corrected for its size", "program": "VASP 6.6.1, with our DFT code for the band gap and the permittivities, and pydefect 0.10.1 for the correction", "known_error": "This sort of defect wasn't checked systematically, but donors' levels deeper than 0.1 eV were 0.3 eV from measured ones on average, and anion vacancies' 0.5 eV; it binds localised holes less deeply than our study in r²SCAN, by up to 2 eV in the widest gaps."}, "notes": ["Charges from +2 to −2 were calculated, in a supercell of 64 atoms whose images lie 11.3 Å apart. There, at one mean-value k-point, away from Γ, VASP relaxed 22 defect structures with PBEsol, and then, with r²SCAN, the best at each charge that the defect held. A relaxation stops, often at its first step in the second functional, once it is predicted to gain under 4 meV more in the first or 8 meV in the second, and that gain is counted. One that runs out of steps may have up to 50 meV left. The size correction (after Kumagai and Oba) uses a static permittivity of 5.9 to 7.6 by axis.", "VASP then ran HSE06 on six of the defect's structures and on the perfect cell, with the atoms held. Those are the states that were stable in r²SCAN or might become so, and the hybrid hasn't tested any other charge. The valence-band top is the perfect cell's highest level, moved by r²SCAN's step from its k-point to the true top, and the gap of 4.3 eV is HSE06's by our DFT code.", "The remaining notes are on the crystal's structure and ground state.", "In a chromate or an alkali metal's vanadate, the gap in r²SCAN can be too wide, as four were by 15 to 23% in our tests."], "caution": "Some of these results are doubtful; see the notes after them.", "structure": {"cell": {"a": 6.595, "b": 5.872, "c": 8.77, "beta": 103.12}, "sites": [["K", "2e", 0.1865, 0.25, 0.0313], ["K", "2e", 0.2551, 0.25, 0.4996], ["K", "2e", 0.7194, 0.25, 0.223], ["V", "2e", 0.8019, 0.25, 0.709], ["O", "2e", 0.6891, 0.25, 0.5157], ["O", "4f", 0.0485, 0.5161, 0.2425], ["S", "2e", 0.5556, 0.25, 0.8475]], "relaxed_in": "r²SCAN", "starting_structure": "a calculated one from the Materials Project"}, "values": {"host_band_gap_eV": 4.34, "stable_charges": [2, 0, -2], "transition_levels": [{"charges": "+2/0", "above_valence_band_eV": 0.71, "below_conduction_band_eV": 3.63}, {"charges": "0/-2", "above_valence_band_eV": 3.74, "below_conduction_band_eV": 0.59}]}, "ground_state": {"method": "r²SCAN", "program": "our DFT code", "energy_above_hull_meV_per_atom": 0, "magnetic_order": "none"}, "notes_on_the_results": {"notes": ["As the Fermi level rises through the gap, the defect's charge goes from +2 to 0, then −2. (+2/0) lies 0.71 eV above the valence-band top and 3.63 eV below the conduction-band bottom. It takes more than one electron at once (negative U), and there the charge +1 lies 0.14 eV higher. (0/−2) lies 3.74 eV above the valence-band top and 0.59 eV below the conduction-band bottom. It takes more than one electron at once (negative U), and there the charge −1 lies 0.21 eV higher.", "Counting from the valence-band top, the study from r²SCAN's energies, in the same gap, has (+2/+1) at 0.59 eV; (+1/0) at 0.60 eV; (0/−1) unsettled at 3.47 eV; (−1/−2) at 3.70 eV. That study's energy at a charge of −1 isn't plain r²SCAN's, whose self-interaction tends to spread a carrier. The trapped hole's energy is taken from its orbital, as calculated in the same structure without that carrier.", "At a charge of −2, it has 1 V at 2.27 Å and 3 K at 2.80 to 3.07 Å, and one O atom has moved 2.1 Å away from it. At a charge of 0, it has 1 S at 2.06 Å and 1 V at 2.24 Å, and one O atom has moved 1.3 Å away from it. At a charge of +2, it has 1 O at 1.63 Å and 1 S at 2.08 Å, and one O atom has moved 1.1 Å away from it.", "At a charge of −1, HSE06 leaves a force of 1.6 eV/Å, net of any in the perfect cell, on an atom of a localised state that misses being stable by 0.21 eV, so that state might gain up to some tenths of an eV by relaxing. With self-interaction taken out, the study in r²SCAN traps a hole 3.70 eV from the valence-band top, at a charge of −1. Methods can differ by half an eV or more on such a carrier, even on one structure.", "Only its likeliest places were calculated, so a lower one may have been missed. At a charge of −2 it has pushed one O so far that it may have taken that atom's site, and left that atom as the interstitial. The two may then cost less apart. Only the nearest neighbours are listed, so longer bonds may be left out.", "In the study in r²SCAN, the last hole at a charge of +2 is bound hardly more deeply, if at all, than one that traps itself in the perfect crystal, which gains 0.51 eV with its self-interaction avoided. So it may belong or pass to the host, and that charge may not be stable. In the study in r²SCAN, the last electron at a charge of −2 is bound hardly more deeply, if at all, than one that traps itself in the perfect crystal, which gains 0.75 eV with its self-interaction avoided. So it may belong or pass to the host, and that charge may not be stable. In such a compound of V, HSE06's gap may be too wide as well as too narrow, and the levels' depths err with it."]}, "run_times": {"this_property": ["Our DFT code, r²SCAN single point (16 atoms, 36 k-points): 10 s on 4 vCPUs (Intel Xeon).", "Our DFT code, HSE06 single point with band energies (16 atoms, 18 k-points, bands at 3 k-points): 74 s on 16 vCPUs (AMD EPYC).", "Our DFT code, r²SCAN single point with band energies (16 atoms, 75 k-points, bands at 4 k-points): 15 s on 4 vCPUs (Intel Xeon).", "Our DFT code, r²SCAN DFPT Γ-point phonons, permittivity and Born charges with their ground state (16 atoms, 36 k-points, further k-points of its own for the field's response): 24 s on 16 vCPUs (AMD EPYC).", "pydefect, finite-size charge corrections, 32 runs: 2 to 3 s each on 4 vCPUs, summing to 72 s.", "Its runs, timed or not, include those on the perfect crystal, and the semilocal search for the defect's structures."]}}